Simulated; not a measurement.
{"material": "amorphous Si₀.₆Al₀.₄O₁.₈ on monolayer MoSe₂", "family": "amorphous insulators on monolayer channels", "design": {"channel": "MoSe2", "host": "Si", "guest": "Al", "share": 0.4, "nitrogen": 0}, "what": "one periodic stack of amorphous Si₀.₆Al₀.₄O₁.₈ and monolayer MoSe₂, with two interfaces", "formula": "Al20Mo12H8O94Se24Si30", "method": "A stack is periodic, with one perfect trigonal prismatic sheet of 12 formula units between the two faces of a film of the insulator. The film was melted and quenched alone by the learned potential PET-MAD, with every mass set to 25 u, and four hydrogens on each face, which extra anions balance (two H₂O in an oxide). Restraints kept it within 21 Å, the anions apart, and each hydrogen on an anion near its face. That potential, with D3's dispersion, laid the sheet on the film and set the stack's height. Then r²SCAN+rVV10 relaxed its atoms for up to about eight steps at Γ, and r²SCAN at one other k-point lined up the sheet and the film's middle by the potentials at their atoms. The insulator's edges are medians over 6 cells of the glass alone, which PET-MAD quenched and r²SCAN relaxed. They are from PBE0 with 1/ε∞ of exact exchange, in one snapshot of PET-MAD's zero-point and 300 K vibrations. The sheet is cut from the 2H crystal, as r²SCAN+rVV10 relaxes that. Its edges are the free sheet's in HSE06, each moved as spin–orbit coupling moves r²SCAN's. The code is our DFT code, but for the crystal, the spin–orbit shifts and the glass's ε∞, which are VASP's.", "check_against_measurements": {"summary": "This method failed its check, against 20 barriers for holes by photoemission on MoS₂ and WS₂ of one or more layers. A change of insulator was 1.31 eV off (root mean square), where 0.5 was allowed and predicting no change gives 1.28. The values were 1.0 eV off, and the worst, one each of TiO₂ and ZnO, 2.5 eV. Three changes of channel on silica were 0.95 eV off, against 0.57. Six conduction edges by internal photoemission were from 0.4 eV too low to 1.4 eV too high. These figures are from before hydrogen was tethered to the anions in the melt. The channel's gap, which the barrier for electrons subtracts, is unchecked, as are the density, the permittivity and the bonds.", "properties": {}}, "caveats": ["The barriers rest on the dipoles of the film's faces, which the potential and the assumed amount of hydrogen set, and the standard errors leave that out. The potential feels no long-range field, and nothing keeps a film unpolarised. So a stack's barriers are for the film's middle, between faces whose own can differ by 2 eV. An insulator that is grown on a sheet may meet it quite differently, and its screening of the sheet's gap isn't included.", "A stack has a gap if r²SCAN gives it over 0.3 eV at its one k-point. The others are averaged in, and the mean is unsound if they are the majority.", "By our own rule, a cell is partly crystallised if its cations' strongest Bragg peak is over half a perfect crystal's. Glassy ones have 0.15 to 0.4 of it, and some lie between.", "The hybrid's gaps of these glasses can miss those of real films by about 2 eV either way. Silica's is 9.9 eV against a measured 8.9 (Afanas'ev and Stesmans, 2000).", "The quick quench leaves defects in some films, such as molecules of water, or silicon with under four anions."], "this_stack": {"electron_barrier_ev": 1.776, "hole_barrier_ev": 5.13, "r2scan_gap_at_one_k_point_ev": 1.992}, "mean_of_all_stacks": {"electron_barrier_ev": 2.117, "hole_barrier_ev": 4.793, "percent_with_a_gap": 100.0}, "partly_crystallised": false, "strongest_bragg_peak_of_the_cations": 0.318, "closest_pair_across_without_hydrogen": {"atoms": "Se–O", "angstrom": 2.96}, "hydrogens_on_no_anion": 0, "oxygens_with_two_or_more_hydrogens": 0, "silicons_with_under_four_anions": 0, "quench_ps": 14.1, "structure_from_learned_potential": {"lattice_angstrom": [[11.46, 0.0, 0.0], [-5.73, 9.924, 0.0], [0.0, 0.0, 28.54]], "sites_fractional": [["Mo", 0.1698, 0.6638, 0.0619], ["Se", 0.837, 0.3303, 0.0045], ["Se", 0.8381, 0.3323, 0.1205], ["Mo", 0.3384, 0.9995, 0.062], ["Se", 0.0037, 0.6647, 0.0042], ["Se", 0.0036, 0.6635, 0.1201], ["Mo", 0.1712, 0.1648, 0.0627], ["Se", 0.8387, 0.8322, 0.005], ["Se", 0.8383, 0.8299, 0.1214], ["Mo", 0.3379, 0.4978, 0.0623], ["Se", 0.0039, 0.1636, 0.0049], ["Se", 0.0058, 0.1664, 0.1209], ["Mo", 0.5047, 0.831, 0.0625], ["Se", 0.1707, 0.4971, 0.0043], ["Se", 0.1712, 0.4987, 0.1202], ["Mo", 0.5045, 0.3317, 0.0626], ["Se", 0.1711, 0.9984, 0.0044], ["Se", 0.1716, 0.9979, 0.1204], ["Mo", 0.672, 0.6649, 0.0626], ["Se", 0.3376, 0.3309, 0.0045], ["Se", 0.3379, 0.332, 0.1206], ["Mo", 0.8401, 0.9975, 0.0638], ["Se", 0.5051, 0.6651, 0.0046], ["Se", 0.5044, 0.6639, 0.1202], ["Mo", 0.6713, 0.1658, 0.0629], ["Se", 0.3387, 0.832, 0.0042], ["Se", 0.3353, 0.8314, 0.1189], ["Mo", 0.8369, 0.4977, 0.0623], ["Se", 0.506, 0.1662, 0.0045], ["Se", 0.5039, 0.165, 0.1206], ["Mo", 0.0042, 0.831, 0.0628], ["Se", 0.6706, 0.4979, 0.0043], ["Se", 0.6708, 0.4979, 0.1203], ["Mo", 0.0042, 0.3312, 0.0625], ["Se", 0.6749, 0.9989, 0.0064], ["Se", 0.6713, 0.9984, 0.1208], ["O", 0.9126, 0.3254, 0.5148], ["Si", 0.4113, 0.8747, 0.4546], ["O", 0.2547, 0.5431, 0.5417], ["O", 0.4678, 0.8272, 0.2115], ["Si", 0.0159, 0.9555, 0.269], ["O", 0.7234, 0.5622, 0.4138], ["O", 0.6682, 0.1451, 0.5154], ["O", 0.9425, 0.229, 0.4272], ["Si", 0.1503, 0.3836, 0.6774], ["O", 0.0669, 0.04, 0.8989], ["O", 0.5809, 0.9348, 0.4499], ["O", 0.3878, 0.2258, 0.7085], ["O", 0.3775, 0.7628, 0.2888], ["Si", 0.7737, 0.2547, 0.5509], ["O", 0.5514, 0.0188, 0.9196], ["O", 0.7403, 0.3698, 0.5674], ["Si", 0.7727, 0.5041, 0.5387], ["Si", 0.4129, 0.1478, 0.4765], ["O", 0.2631, 0.9026, 0.6794], ["Si", 0.3597, 0.1551, 0.5771], ["O", 0.0505, 0.804, 0.6248], ["Si", 0.8638, 0.2644, 0.3885], ["O", 0.9556, 0.373, 0.3495], ["O", 0.3689, 0.7681, 0.497], ["Si", 0.8023, 0.4643, 0.6846], ["Al", 0.5689, 0.2945, 0.3049], ["O", 0.2987, 0.5499, 0.4466], ["O", 0.9575, 0.972, 0.8139], ["O", 0.0082, 0.552, 0.2802], ["O", 0.5226, 0.2639, 0.445], ["O", 0.6718, 0.3933, 0.3541], ["O", 0.6507, 0.8727, 0.6443], ["Si", 0.8082, 0.1603, 0.8351], ["O", 0.3821, 0.9087, 0.849], ["O", 0.7638, 0.7871, 0.5118], ["Al", 0.6383, 0.945, 0.3892], ["O", 0.6692, 0.863, 0.737], ["O", 0.131, 0.6352, 0.5959], ["Al", 0.2019, 0.6045, 0.4164], ["Si", 0.6313, 0.66, 0.5337], ["O", 0.5812, 0.418, 0.267], ["O", 0.5174, 0.1214, 0.6759], ["O", 0.0317, 0.9846, 0.5135], ["Si", 0.8279, 0.7043, 0.7284], ["Si", 0.2267, 0.1699, 0.7038], ["O", 0.2493, 0.894, 0.3291], ["Al", 0.7697, 0.8097, 0.6293], ["O", 0.6525, 0.0321, 0.8361], ["Al", 0.6858, 0.5875, 0.266], ["O", 0.2873, 0.9999, 0.5954], ["Al", 0.3206, 0.8247, 0.2399], ["O", 0.1554, 0.9172, 0.8088], ["Al", 0.8441, 0.2224, 0.6548], ["Si", 0.4094, 0.9827, 0.7046], ["O", 0.1625, 0.4892, 0.7166], ["O", 0.8595, 0.186, 0.7814], ["O", 0.3282, 0.7842, 0.4098], ["O", 0.7559, 0.6559, 0.323], ["O", 0.7967, 0.193, 0.5975], ["O", 0.2313, 0.309, 0.6927], ["Si", 0.6311, 0.931, 0.6968], ["O", 0.9098, 0.9477, 0.3068], ["O", 0.8734, 0.9229, 0.5882], ["O", 0.8277, 0.3375, 0.6949], ["O", 0.6693, 0.274, 0.7735], ["Al", 0.7468, 0.8264, 0.3183], ["O", 0.9047, 0.1291, 0.8679], ["O", 0.7988, 0.8779, 0.8894], ["Al", 0.9129, 0.4358, 0.4676], ["O", 0.3988, 0.0015, 0.7584], ["O", 0.8383, 0.0404, 0.5072], ["Si", 0.2429, 0.5885, 0.5943], ["O", 0.7053, 0.6579, 0.7657], ["O", 0.4966, 0.6287, 0.5079], ["O", 0.9975, 0.0234, 0.2206], ["O", 0.6291, 0.7104, 0.2667], ["O", 0.3919, 0.9996, 0.4634], ["O", 0.6683, 0.9431, 0.2871], ["Si", 0.5465, 0.8, 0.5981], ["O", 0.7844, 0.7298, 0.6763], ["O", 0.3752, 0.003, 0.2532], ["O", 0.6485, 0.5319, 0.5416], ["Al", 0.5375, 0.7968, 0.2638], ["O", 0.5101, 0.9471, 0.3548], ["O", 0.5915, 0.8963, 0.5548], ["O", 0.7881, 0.4715, 0.4852], ["Si", 0.882, 0.932, 0.5321], ["O", 0.8992, 0.538, 0.6403], ["Al", 0.008, 0.6749, 0.2441], ["Al", 0.2709, 0.6136, 0.7537], ["O", 0.9657, 0.8366, 0.7423], ["O", 0.4518, 0.1734, 0.532], ["Si", 0.7735, 0.5614, 0.3616], ["O", 0.2157, 0.4699, 0.6292], ["O", 0.3908, 0.7189, 0.609], ["O", 0.733, 0.0931, 0.6961], ["O", 0.9121, 0.6312, 0.5582], ["Si", 0.935, 0.0051, 0.867], ["O", 0.4487, 0.2588, 0.6176], ["O", 0.1729, 0.6147, 0.3554], ["Si", 0.3501, 0.6147, 0.4968], ["O", 0.409, 0.1713, 0.3242], ["Al", 0.9603, 0.2127, 0.486], ["O", 0.618, 0.7023, 0.59], ["O", 0.1462, 0.0954, 0.7504], ["O", 0.9274, 0.589, 0.3611], ["Al", 0.6626, 0.9957, 0.5065], ["Si", 0.2967, 0.0339, 0.3022], ["O", 0.7977, 0.2908, 0.8527], ["O", 0.4753, 0.8862, 0.6948], ["O", 0.1612, 0.0583, 0.6609], ["O", 0.62, 0.1805, 0.283], ["O", 0.0037, 0.2635, 0.6647], ["O", 0.8204, 0.5869, 0.2278], ["O", 0.115, 0.2413, 0.4994], ["O", 0.678, 0.4427, 0.8403], ["O", 0.1739, 0.0508, 0.284], ["Al", 0.7648, 0.2213, 0.7441], ["Si", 0.0155, 0.533, 0.3347], ["Si", 0.0609, 0.9546, 0.7796], ["Si", 0.524, 0.0303, 0.8635], ["O", 0.7493, 0.1205, 0.3661], ["O", 0.5367, 0.1777, 0.8551], ["Si", 0.5014, 0.2545, 0.67], ["O", 0.8489, 0.5736, 0.7256], ["O", 0.2307, 0.7223, 0.7762], ["O", 0.2402, 0.1818, 0.5606], ["O", 0.1649, 0.7418, 0.2166], ["O", 0.265, 0.1338, 0.4713], ["Si", 0.1869, 0.9409, 0.6403], ["O", 0.9899, 0.8072, 0.2606], ["Al", 0.6396, 0.0639, 0.3135], ["Al", 0.6716, 0.3912, 0.4248], ["O", 0.4205, 0.6193, 0.7644], ["O", 0.6855, 0.834, 0.3731], ["Si", 0.165, 0.1379, 0.5103], ["Si", 0.0023, 0.6538, 0.6054], ["O", 0.6422, 0.3951, 0.6748], ["Al", 0.3349, 0.8109, 0.3449], ["Al", 0.2852, 0.8807, 0.7991], ["O", 0.0628, 0.5555, 0.4494], ["Si", 0.6692, 0.2999, 0.8297], ["O", 0.7967, 0.3339, 0.4217], ["Al", 0.5875, 0.7064, 0.762], ["H", 0.475, 0.0724, 0.2566], ["H", 0.0784, 0.0667, 0.2021], ["H", 0.518, 0.8732, 0.1838], ["H", 0.7777, 0.4927, 0.2193], ["H", 0.804, 0.7979, 0.8949], ["H", 0.1325, 0.0244, 0.8832], ["H", 0.5811, 0.9545, 0.9239], ["H", 0.6956, 0.5011, 0.8137]]}, "structure_after_r2scan": {"lattice_angstrom": [[11.46, 0.0, 0.0], [-5.73, 9.924, 0.0], [0.0, 0.0, 28.54]], "sites_fractional": [["Mo", 0.1461, 0.6375, 0.0601], ["Se", 0.8124, 0.3032, 0.0017], ["Se", 0.8133, 0.305, 0.1187], ["Mo", 0.3145, 0.9723, 0.0602], ["Se", 0.9798, 0.6374, 0.0017], ["Se", 0.9793, 0.6364, 0.1182], ["Mo", 0.1468, 0.1384, 0.0604], ["Se", 0.8141, 0.8041, 0.0021], ["Se", 0.8144, 0.8034, 0.1194], ["Mo", 0.313, 0.4709, 0.0608], ["Se", 0.9799, 0.1375, 0.0022], ["Se", 0.981, 0.1391, 0.1187], ["Mo", 0.479, 0.8034, 0.0609], ["Se", 0.1466, 0.4707, 0.0021], ["Se", 0.146, 0.4713, 0.1188], ["Mo", 0.4798, 0.3045, 0.0612], ["Se", 0.1473, 0.9718, 0.0022], ["Se", 0.1476, 0.9716, 0.1184], ["Mo", 0.6475, 0.6382, 0.0607], ["Se", 0.3142, 0.305, 0.0026], ["Se", 0.3124, 0.3042, 0.1192], ["Mo", 0.8157, 0.9701, 0.0611], ["Se", 0.4802, 0.6379, 0.0027], ["Se", 0.4802, 0.6371, 0.119], ["Mo", 0.646, 0.1388, 0.0606], ["Se", 0.3142, 0.805, 0.0018], ["Se", 0.3112, 0.8043, 0.1178], ["Mo", 0.8132, 0.4705, 0.06], ["Se", 0.48, 0.1398, 0.0023], ["Se", 0.48, 0.1376, 0.1193], ["Mo", 0.98, 0.8038, 0.0604], ["Se", 0.6457, 0.4706, 0.0024], ["Se", 0.6479, 0.4715, 0.1189], ["Mo", 0.9795, 0.3043, 0.0604], ["Se", 0.6482, 0.9701, 0.0042], ["Se", 0.6483, 0.9722, 0.1184], ["O", 0.9208, 0.3374, 0.516], ["Si", 0.4194, 0.8863, 0.4561], ["O", 0.2697, 0.5534, 0.5425], ["O", 0.4742, 0.8447, 0.2129], ["Si", 0.022, 0.9563, 0.2738], ["O", 0.7344, 0.575, 0.4154], ["O", 0.6767, 0.1561, 0.5175], ["O", 0.9498, 0.2412, 0.4293], ["Si", 0.1682, 0.3911, 0.6782], ["O", 0.9872, 0.9549, 0.8993], ["O", 0.589, 0.9463, 0.452], ["O", 0.4061, 0.2364, 0.7104], ["O", 0.3834, 0.7789, 0.29], ["Si", 0.7832, 0.2668, 0.5525], ["O", 0.5545, 0.0284, 0.9154], ["O", 0.7474, 0.3801, 0.5688], ["Si", 0.7798, 0.5136, 0.5395], ["Si", 0.4219, 0.1607, 0.4771], ["O", 0.2803, 0.8974, 0.6746], ["Si", 0.371, 0.1653, 0.5775], ["O", 0.0625, 0.8121, 0.624], ["Si", 0.8724, 0.2758, 0.3898], ["O", 0.9652, 0.3851, 0.3513], ["O", 0.3768, 0.7798, 0.4985], ["Si", 0.8181, 0.4717, 0.6847], ["Al", 0.5778, 0.3087, 0.3058], ["O", 0.3077, 0.5627, 0.4471], ["O", 0.9541, 0.9768, 0.8071], ["O", 0.0119, 0.5562, 0.2807], ["O", 0.5304, 0.2758, 0.4449], ["O", 0.6805, 0.4069, 0.3552], ["O", 0.6605, 0.8801, 0.6469], ["Si", 0.7956, 0.1482, 0.835], ["O", 0.3713, 0.9093, 0.8484], ["O", 0.7763, 0.8, 0.5133], ["Al", 0.6454, 0.957, 0.391], ["O", 0.6955, 0.8781, 0.7401], ["O", 0.1416, 0.6438, 0.5942], ["Al", 0.2096, 0.6163, 0.4171], ["Si", 0.6416, 0.6729, 0.5342], ["O", 0.5894, 0.432, 0.2684], ["O", 0.5255, 0.1221, 0.6764], ["O", 0.0423, 0.9975, 0.5159], ["Si", 0.8366, 0.7098, 0.7272], ["Si", 0.2451, 0.1773, 0.7036], ["O", 0.2591, 0.9124, 0.3339], ["Al", 0.7773, 0.8165, 0.6303], ["O", 0.637, 0.0281, 0.8294], ["Al", 0.6913, 0.6012, 0.2675], ["O", 0.2995, 0.0074, 0.5928], ["Al", 0.3242, 0.8363, 0.2402], ["O", 0.1471, 0.9131, 0.807], ["Al", 0.8603, 0.2321, 0.6561], ["Si", 0.4177, 0.983, 0.7049], ["O", 0.1915, 0.495, 0.7195], ["O", 0.8642, 0.1861, 0.7836], ["O", 0.3374, 0.7958, 0.4111], ["O", 0.76, 0.6679, 0.3247], ["O", 0.8113, 0.2071, 0.5989], ["O", 0.2496, 0.3138, 0.6887], ["Si", 0.6485, 0.9404, 0.7004], ["O", 0.9128, 0.957, 0.3083], ["O", 0.8822, 0.9337, 0.5903], ["O", 0.8469, 0.348, 0.6964], ["O", 0.6788, 0.2793, 0.7725], ["Al", 0.7485, 0.8388, 0.3194], ["O", 0.8709, 0.0914, 0.8682], ["O", 0.7405, 0.8232, 0.8595], ["Al", 0.9199, 0.4459, 0.4682], ["O", 0.3889, 0.0028, 0.757], ["O", 0.8473, 0.0526, 0.5098], ["Si", 0.2538, 0.5978, 0.5948], ["O", 0.7219, 0.6674, 0.767], ["O", 0.5094, 0.6445, 0.5072], ["O", 0.9965, 0.9985, 0.2213], ["O", 0.6323, 0.7225, 0.2684], ["O", 0.4002, 0.0116, 0.4644], ["O", 0.6731, 0.9539, 0.2895], ["Si", 0.5563, 0.8116, 0.6002], ["O", 0.7877, 0.7267, 0.6747], ["O", 0.3759, 0.0134, 0.2555], ["O", 0.6568, 0.5435, 0.5423], ["Al", 0.5424, 0.8101, 0.2643], ["O", 0.5181, 0.9616, 0.3571], ["O", 0.6007, 0.9092, 0.5573], ["O", 0.7953, 0.4804, 0.4862], ["Si", 0.8925, 0.9449, 0.5342], ["O", 0.9139, 0.5449, 0.6402], ["Al", 0.0139, 0.684, 0.2467], ["Al", 0.2932, 0.6241, 0.7567], ["O", 0.9751, 0.8472, 0.7368], ["O", 0.4636, 0.1886, 0.5321], ["Si", 0.7824, 0.5758, 0.3626], ["O", 0.2239, 0.4789, 0.6298], ["O", 0.4006, 0.7282, 0.611], ["O", 0.7473, 0.1029, 0.697], ["O", 0.9197, 0.6404, 0.5587], ["Si", 0.8916, 0.9629, 0.8586], ["O", 0.4606, 0.2637, 0.6191], ["O", 0.1798, 0.6278, 0.3564], ["Si", 0.3611, 0.6276, 0.4971], ["O", 0.4175, 0.188, 0.3253], ["Al", 0.9694, 0.2244, 0.4879], ["O", 0.6271, 0.7141, 0.5904], ["O", 0.1579, 0.1043, 0.7493], ["O", 0.9356, 0.6015, 0.3616], ["Al", 0.671, 0.0069, 0.5088], ["Si", 0.3025, 0.0486, 0.3052], ["O", 0.7896, 0.2798, 0.8542], ["O", 0.4923, 0.8928, 0.7009], ["O", 0.1845, 0.0632, 0.6615], ["O", 0.6298, 0.1952, 0.2854], ["O", 0.019, 0.2715, 0.6672], ["O", 0.8295, 0.6104, 0.2292], ["O", 0.1241, 0.2538, 0.5014], ["O", 0.6868, 0.4458, 0.84], ["O", 0.1786, 0.0645, 0.2876], ["Al", 0.7801, 0.2308, 0.745], ["Si", 0.0226, 0.5438, 0.3354], ["Si", 0.0639, 0.9609, 0.7762], ["Si", 0.5152, 0.0312, 0.8603], ["O", 0.7577, 0.1318, 0.3677], ["O", 0.5308, 0.1796, 0.851], ["Si", 0.5155, 0.2587, 0.6711], ["O", 0.8624, 0.5817, 0.7251], ["O", 0.235, 0.7231, 0.7746], ["O", 0.252, 0.1946, 0.5624], ["O", 0.1683, 0.7529, 0.2176], ["O", 0.2737, 0.1464, 0.4729], ["Si", 0.2037, 0.9445, 0.6388], ["O", 0.0077, 0.8109, 0.2748], ["Al", 0.6466, 0.077, 0.3153], ["Al", 0.6788, 0.4021, 0.4238], ["O", 0.4476, 0.6468, 0.772], ["O", 0.6879, 0.8429, 0.3747], ["Si", 0.1751, 0.1509, 0.5124], ["Si", 0.013, 0.6618, 0.6048], ["O", 0.6583, 0.3977, 0.6744], ["Al", 0.3432, 0.8265, 0.3464], ["Al", 0.2783, 0.8789, 0.7976], ["O", 0.0708, 0.5649, 0.4504], ["Si", 0.6701, 0.3002, 0.8288], ["O", 0.8036, 0.3445, 0.4224], ["Al", 0.6159, 0.7311, 0.7724], ["H", 0.4738, 0.083, 0.2563], ["H", 0.0717, 0.0292, 0.2003], ["H", 0.5175, 0.8828, 0.1833], ["H", 0.7854, 0.5238, 0.2133], ["H", 0.7382, 0.7572, 0.882], ["H", 0.0622, 0.9458, 0.8884], ["H", 0.5816, 0.9629, 0.9216], ["H", 0.708, 0.508, 0.8143]]}, "definitions": "The barrier for holes is the channel's valence edge less the insulator's, and that for electrons is the insulator's conduction edge less the channel's. By our own rule, the glass's valence edge passes over one filled level for every 20 anions, which in oxides usually puts it 0.2 to 0.7 eV under the highest, and with nitrogen can put it further. Its conduction edge passes over up to as many empty levels that are spread over fewer than ten atoms.", "run_times": ["r²SCAN and HSE06 on the channel in our DFT code, 2 runs (3 to 12 atoms): 10 to 58 s each on 16 vCPUs (AMD EPYC).", "melt, quench and vibrations of the glass with PET-MAD, 6 runs (112 atoms): 2,626 to 3,510 s each on 4 vCPUs (AMD EPYC).", "r²SCAN relaxation of the glass in our DFT code, 6 runs (112 atoms): 91 to 248 s each on 16 vCPUs (AMD EPYC, Intel Xeon).", "levels of the glass in our DFT code, once with HSE06 and twice with dielectric-dependent PBE0, 6 runs (112 atoms): 170 to 353 s each on 16 vCPUs (AMD EPYC, Intel Xeon).", "melt and quench of the film with PET-MAD, 16 runs (152 atoms): 1,633 to 2,027 s each on 4 vCPUs (AMD EPYC).", "relaxation of the sheet on the film with PET-MAD and D3, 16 runs (188 atoms): 135 to 854 s each on 4 vCPUs (AMD EPYC, Intel Xeon).", "r²SCAN+rVV10 relaxation of the stack in our DFT code, 16 runs (188 atoms): 65 to 359 s each on 16 vCPUs (AMD EPYC, Intel Xeon)."]}